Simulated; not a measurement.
{"property": "binding energies and charge levels of a defect pair", "host": "zinc-blende GaAs", "formula": "GaAs", "space_group": "F-43m", "defect": "Se on a site of As next to Te on a site of As", "symbol": "Se_As–Te_As", "method": "The defects' values and the gaps are calculated by DFT, and not measured. The main ones are the hybrid HSE06's, with r²SCAN's beside them where those were obtained. The program is the DFT code, a plane-wave PAW code, at 420 eV, with one mean-value k-point in each supercell. In every functional the cell is held at r²SCAN's lattice, and the host's sites and the distances between them are r²SCAN's. At each charge r²SCAN relaxed many starts in the small cell (sites, bonds made or broken, spins and random moves), and the best of those in the main cell. HSE06 then relaxed the best few at the charges that might be stable, with further starts where a carrier might settle on one atom. In the main cell the lowest states' energies add r²SCAN's change from that k-point to a 2×2×2 mesh. Charged cells have Kumagai and Oba's correction (Phys. Rev. B 89, 195205), by our own code, with the static permittivity. Band edges are the perfect crystal's in the same functional, a hybrid's from a coarse mesh plus r²SCAN's change to a fine one, and they aren't shifted to the measured gap. As a check of the size, r²SCAN's lowest structures were relaxed again in the large cell. There is no spin–orbit coupling, dispersion term or vibrational energy. Each run's spin is collinear and fixed. Open shells with no net spin were tried only on dangling bonds in a covalent crystal, or where some moments had turned over by themselves. Holes on separate anions were mostly tried only with parallel spins, so their net spin is undecided.", "known_error": "Against 60 measured levels of pairs, most of them in Si and none a deep one in an oxide, this method's HSE06 missed by 0.09 eV on average and by at most 0.42, so close levels or spins may be in the wrong order, and 14 of the 60 came out metastable or at or beyond a band's edge. Against 18 measured binding energies HSE06 missed by 0.21 eV on average and by at most 0.74, nearly always binding too strongly. Other functionals' values weren't checked against measurements. Levels in wide-gap oxides and nitrides are probably less sure, since they move with the share of exact exchange. The large cell moved about 95% of r²SCAN's levels and bindings by 0.09 eV or less, though it tends to move a layered host's further. Searching 61 defects again, with three times the random moves, found a lower state in HSE06 for 5 of them, by 0.2 to 0.5 eV, and at 7 of 183 stable charges.", "definitions": "The two parts are nearest neighbours of their kinds of site, and an interstitial lies beside its partner or on an atom beside it. A binding energy is the separate parts' energy less the pair's, so it's positive where they attract. At a fixed charge the parts share it in the cheapest way that their counted states allow, which may leave a hole (h⁺) or an electron (e⁻) to the crystal. At a given Fermi level each has its own stable charge, and electrons come and go at that level. A neutral defect is the lowest of its neutral state and its charged ones with their carriers given to the crystal, at the band's edge or self-trapped. Each charge has the lowest sites, shape and spin that were found for it, so a level may join states on unlike sites. Levels are thermodynamic. Stable charges, structures and unlabelled values are HSE06's. A level at or just beyond an edge is of a localised state, and may lie inside the real gap, above all where HSE06's is too narrow. Another functional's values are for the same charges, from its own valence band, and may lie outside its own gap. They're left out where no such state was obtained in it, or its lowest isn't counted. A state isn't counted if a carrier has over 30% of its weight spread on the far half of the atoms, so shallow, hydrogen-like levels are missing, and such a donor or acceptor shows as charged across the gap. Nor is one in which the host breaks down at an extreme charge, by joining its anions with more holes than the parts bring or by further atoms leaving their sites, though most that have a milder charge's shape do count, as do most pairs with v_O at +2. Such states weren't searched in full. A state's energy is its cell's less the perfect cell's, with its electrons exchanged at the valence band's top and no reservoir for its atoms. Its nearest atoms are in Å from its middle. An atom's moment is the spin in its share of the cell, which can be a neighbour's dangling bond's. A small v is a vacancy.", "notes_with_values_in_HSE06_unless_they_name_another_method": ["Some of these results are doubtful; see the notes after them."], "band_gap_eV": {"HSE06": 1.35, "r2SCAN": 0.96}, "binding_energies": {"at_fixed_charge": [{"reaction": "Se_As(+1) + Te_As(+1) → Se_As–Te_As(+2)", "binding_eV": {"HSE06": -0.28, "r2SCAN": -0.27, "r2SCAN_in_the_large_cell": -0.27}}], "by_fermi_level_in_HSE06": [{"fermi_level": "the valence band's top", "reaction": "Se_As(+1) + Te_As(+1) → Se_As–Te_As(+2)", "binding_eV": {"HSE06": -0.28}}, {"fermi_level": "mid-gap", "reaction": "Se_As(+1) + Te_As(+1) → Se_As–Te_As(+2)", "binding_eV": {"HSE06": -0.28}}, {"fermi_level": "the conduction band's bottom", "reaction": "Se_As(+1) + Te_As(+1) → Se_As–Te_As(+2)", "binding_eV": {"HSE06": -0.28}}], "between_neutral_defects_in_HSE06": {"binding_eV": {"HSE06": -0.28}, "with_their_carriers_in_the_crystal": ["Se_As–Te_As(+2)", "Se_As(+1)", "Te_As(+1)"]}, "further_apart_in_r2SCAN": {"charge": 2, "about": "Some pairings beyond nearest neighbours, on the nearest pair's kinds of site, each relaxed once at its spin, with no search. A negative energy means that it's bound more strongly.", "pairings": [{"sites_apart_Å": 5.67, "energy_above_the_nearest_pair_eV": {"r2SCAN": -0.08}}]}}, "stable_charges_in_HSE06": [2], "charge_transition_levels": [], "levels_at_or_just_beyond_an_edge_in_HSE06": [{"transition": "(+2/0)", "above_valence_band_eV": {"HSE06": 1.37, "r2SCAN": 1.13, "r2SCAN_in_the_large_cell": 1.13}, "below_conduction_band_in_HSE06_eV": -0.02}], "parts_alone": {"Se_As": {"stable_charges_in_HSE06": [1], "charge_transition_levels": []}, "Te_As": {"stable_charges_in_HSE06": [1], "charge_transition_levels": []}}, "states": [{"method": "HSE06, with r²SCAN's change to the finer mesh in its energy", "charge": 2, "stable_for_fermi_levels_eV": [0.0, 1.35], "net_spin_μB": 0, "structure": "One Se lies on a 4-fold site of As, with 4 Ga at 2.51 to 2.58 Å. One Te lies on a 4-fold site of As, with 4 Ga at 2.66 to 2.70 Å. Those two atoms are 4.04 Å apart.", "energy_eV": {"HSE06": -2741.178}, "of_which_Kumagai_Oba_correction_eV": 0.401, "nearest_atoms": ["Se -1.43 1.43 0.00", "Te 1.43 -1.43 0.00", "Ga -0.06 0.06 1.61", "Ga 0.07 2.91 -1.47", "Ga -2.91 2.91 1.50", "Ga -2.91 -0.08 -1.47", "Ga -0.12 -2.99 -1.54", "Ga 2.99 0.12 -1.54", "Ga 2.98 -2.98 1.56"]}, {"method": "HSE06, with r²SCAN's change to the finer mesh in its energy", "charge": 1, "stable_for_fermi_levels_eV": null, "net_spin_μB": 1, "structure": "One Ga lies between the sites, with 2 As at 2.40 Å and 1 Te at 2.64 Å. One Te lies on a 4-fold site of As, with 4 Ga at 2.64 to 2.68 Å. One Se lies on a 4-fold site of As, with 3 Ga at 2.49 to 2.50 Å. A 4-fold site of Ga is empty, 1.04 Å from the Ga, 2.54 Å from the Te and 2.38 Å from the Se. Its largest moments, in μB, are 0.35 on Ga.", "energy_eV": {"HSE06": -2739.315}, "of_which_Kumagai_Oba_correction_eV": 0.111}, {"method": "HSE06, with r²SCAN's change to the finer mesh in its energy", "charge": 0, "stable_for_fermi_levels_eV": null, "net_spin_μB": 0, "structure": "One Ga lies between the sites, with 2 As at 2.47 Å, 3 Ga at 2.54 to 3.18 Å and 1 Se at 2.60 Å. One Te lies on a 4-fold site of As, with 3 Ga at 2.64 Å. One Se lies 0.39 Å from a 4-fold site of As, with 4 Ga at 2.43 to 2.76 Å. A 4-fold site of Ga is empty, 1.37 Å from the Ga, 2.24 Å from the Te and 2.67 Å from the Se.", "energy_eV": {"HSE06": -2738.442}, "of_which_Kumagai_Oba_correction_eV": 0}], "search": {"charges_tried": [-2, -1, 0, 1, 2, 3, 4], "r2SCAN_relaxations_in_the_small_cell": 337, "r2SCAN_relaxations_in_the_main_cell": 20, "HSE06_relaxations": 5}, "host_crystal": {"lattice": "relaxed in r²SCAN", "primitive_cell_Å": ["2.8335 -2.8335 0.0000", "-2.8335 0.0000 -2.8333", "2.8335 2.8335 0.0000"], "atoms_Å": ["Ga 0.0000 0.0000 0.0000", "As 1.4167 -1.4167 -1.4167"], "static_permittivity_in_r2SCAN_xx_yy_zz": [13.6, 13.6, 13.6], "supercells": {"small": {"atoms": 64, "nearest_image_Å": 11.3}, "main": {"atoms": 216, "nearest_image_Å": 17.0, "matrix": [[3, 6, 3], [3, 0, 3], [3, 0, -3]], "k_point": [0.23, -0.23, -0.25]}, "large": {"atoms": 440, "nearest_image_Å": 23.7}}}, "notes_on_the_results": {"notes_with_values_in_HSE06_unless_they_name_another_method": ["Se_As–Te_As(0) has more of the host's atoms off their sites than at +2, so its further carriers may be held by the rearranged host as much as by the defect."]}, "run_times": ["search of many r²SCAN relaxations, four at a time, in the small cell, 11 runs (64 atoms): 821 to 2,752 s each on 16 vCPUs (AMD EPYC).", "r²SCAN relaxation, in the main cell: 72 s on 32 vCPUs (AMD EPYC).", "r²SCAN relaxation, in the main cell, 21 runs: 7 to 23 s each on one H100.", "HSE06 band edges, in the primitive cell (2 atoms): 15 s on 32 vCPUs (AMD EPYC).", "r²SCAN band edges, in the primitive cell, 2 runs (2 atoms): 6 to 25 s each on 32 vCPUs (AMD EPYC).", "HSE06 relaxation, in the main cell, 6 runs: 16 to 47 s each on one H100.", "r²SCAN single point, in the main cell on 2×2×2 k-points: 273 s on 32 vCPUs (AMD EPYC).", "r²SCAN single point, in the main cell on 2×2×2 k-points, 10 runs: 11 to 23 s each on one H100.", "r²SCAN single point, in the main cell, 4 runs: 5 to 9 s each on one H100.", "r²SCAN relaxation, in the large cell, 3 runs: 14 to 25 s each on one H100."]}